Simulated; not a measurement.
{"film": "amorphous SiOₓ with x = 1.5", "guest": "In", "method": "Plane-wave PAW DFT in our DFT code, at Γ, in fixed periodic cells with one added atom of the guest. Many starts were proposed by a learned potential, and r²SCAN found every structure here, with a cutoff of 330 eV, coarse grids and a held total spin. Energies are single points at those structures, with a free spin and the program's search for lower electronic states, in r²SCAN, r²SCAN+rVV10 and PBEsol at 570 eV, and in HSE06 and DD-PBE0 at 510 eV. (The cutoffs are smooth, and the program's warnings quote their upper ends, 10% higher.) Another method may prefer another site, spin or path than r²SCAN's. DD-PBE0 is PBE0 with 1/ε∞ of exact exchange, here 0.39. A full shell with a wide gap was tested for a magnetic state only in r²SCAN. There is no spin–orbit coupling, and no thermal or zero-point term. A cell's highest filled and lowest empty Kohn–Sham levels are given where they lie at the guest, shifted for its images, which can put them outside the gap.", "cells": "The film is modelled by 5 periodic cells, with no surface, which were chosen from 12 for a low energy and a wide gap. Each was built from chosen groups, with no dangling bond, by Wooten, Winer and Weaire's bond switching on our own rough springs, at a chosen 2.2 g/cm³, so its chemistry is assumed, and a deposited film has more defects. The learned potential PET-MAD-S 1.6 then relaxed each, with or without a brief anneal, and kept whichever of 60 or more local disturbances lowered it, and r²SCAN+rVV10 relaxed it to zero stress. This record uses 2 of them.", "check_against_measurements": "We found no measured energy of solution or charge level to check these against. Ten ions' bonds in silica, two silicate glasses and As₂Se₃ were a mean of 3.7% from those in X-ray absorption, and mostly too long, which missed our mark of 3%. The measured ions have compensating charges nearby, which these lack, and six are in a glass of another composition.", "known_errors": "Cells scatter by a median 0.14 eV, and in 10 trials another seed's first search moved the stablest energy by a mean of 0.15 eV (each about 6% of a typical one), and at worst by 0.65 eV. In cells four times as large, 9 energies at charge +1 moved by a mean of 0.02 eV (about 1%), 16 at +2 by 0.10 eV (2%), and 10 at higher charges by 0.25 eV (5%), and at worst by 0.53 eV. About a tenth of charged sites have a potential that is centred away from the guest, and can be further off. VASP's r²SCAN, at the same structures, differed from 21 energies of solution by a mean of 0.04 eV (1.5%). A search twice as hard found a site over 0.1 eV lower for 16 of 81 charges, and ended that much higher for 3. Real films have rarer and deeper sites, and other defects, than a few small cells do, and their density may differ.", "film_alone": {"atoms_in_a_cell": {"Si": 44, "O": 66}, "density_g_per_cm3": 2.22, "r²SCAN_permittivity_at_Γ_as_a_median_of_three_cells": {"static": 4.45, "optical": 2.58}, "gap_at_Γ_eV": {"r²SCAN": 3.25, "r²SCAN+rVV10": 3.2, "PBEsol": 2.83, "HSE06": 4.02, "DD-PBE0": 5.84}}, "definitions": "An energy of solution is that of moving one atom from its own crystal (tetragonal In, relaxed in each semilocal method on a dense mesh), or from the vacuum, to the lowest site found in a cell. Any electrons go to or from the middle of that method's gap. A real contact sets another Fermi level, and each eV higher adds the charge × 1 eV, so a negative energy needn't mean that the metal dissolves. A charge is the whole cell's, and needn't be the guest's oxidation state. Its images are corrected by Kumagai and Oba's scheme. Charges from 0 to +3 were tried. A learned potential relaxed over 100 starts in a cell, in its voids and its bonds, and at each charge r²SCAN relaxed the lowest few and some others. The guest replaces no atom, so a slow reaction with the film could end lower. A charge has values only if r²SCAN leaves no loose electron, hole or spin in the film in at least half of the cells, though the film's own bonds may take up or give a pair of electrons. A level under 0 or over the gap lies in a band. Two of the film's atoms count as bonded up to 0.33 Å over their covalent radii's sum, unless both are Si, Ge, B or P and they share two or more N, O or C neighbours. A bond is listed as broken or made only if their distance also changes by over 0.5 Å, and a metal's contacts with metals, Si or Ge aren't listed.", "stablest_charge_at_mid-gap": {"r²SCAN": "+1", "r²SCAN+rVV10": "+1", "PBEsol": "+1", "HSE06": "+1", "DD-PBE0": "+1"}, "its_mean_energy_of_solution_eV": {"from_its_crystal": {"r²SCAN": 1.17, "r²SCAN+rVV10": 1.06, "PBEsol": 1.31}, "from_the_free_atom": {"r²SCAN": -1.22, "r²SCAN+rVV10": -1.58, "PBEsol": -1.42, "HSE06": -1.06, "DD-PBE0": -1.09}}, "references'_moments_μB": {"the_free_atom": 1.0}, "mean_charge_levels_over_the_valence_edge_eV": {"r²SCAN": {"+3/+1": -0.83, "+1/0": 2.06}, "r²SCAN+rVV10": {"+3/+1": -0.83, "+1/0": 2.03}, "PBEsol": {"+3/+1": -0.96, "+1/0": 1.86}, "HSE06": {"+3/+1": -0.36, "+1/0": 2.64}, "DD-PBE0": {"+3/+1": 0.59, "+1/0": 3.65}}, "methods_agree_on": {"the_stablest_charge": true, "the_sign_from_its_crystal": true, "the_sign_from_the_free_atom": true}, "by_charge": {"0": {"mean_from_its_crystal_eV": {"r²SCAN": 1.61, "r²SCAN+rVV10": 1.49, "PBEsol": 1.75}, "mean_from_the_free_atom_eV": {"r²SCAN": -0.78, "r²SCAN+rVV10": -1.15, "PBEsol": -0.97, "HSE06": -0.43, "DD-PBE0": -0.36}, "r²SCAN_lowest_sites": {"cell 1": {"from_its_crystal_eV": 1.57, "film's_bonds_changed": "none", "neighbours_Å": "none (the nearest is O at 2.76)", "cell's_moment_μB": 1.0, "guest's_Hirshfeld_moment_μB": 0.41, "atoms_within_3.6_Å_of_the_guest_xyz": "O -1.67 -1.76 -1.31; O -1.80 1.92 -1.47; O 3.14 0.66 -0.58; Si -1.37 -1.07 -2.80; Si -1.19 1.23 -2.86; O 2.01 -2.38 1.44; O 2.48 2.25 1.30"}, "cell 2": {"from_its_crystal_eV": 1.66, "film's_bonds_changed": "none", "neighbours_Å": "none (the nearest is O at 2.74)", "cell's_moment_μB": 1.0, "guest's_Hirshfeld_moment_μB": 0.39, "atoms_within_3.6_Å_of_the_guest_xyz": "O 2.51 -0.85 -0.69; O -2.23 0.14 1.94; O 0.87 2.77 0.91; Si 2.77 -1.45 0.88; Si 2.14 0.12 2.50; Si -2.50 -1.51 1.79; O 1.63 2.63 -1.58; O 1.42 -0.88 -3.07; O -2.94 -1.88 0.24; O -1.89 2.11 -2.13"}}}, "+1": {"mean_from_its_crystal_eV": {"r²SCAN": 1.17, "r²SCAN+rVV10": 1.06, "PBEsol": 1.31}, "mean_from_the_free_atom_eV": {"r²SCAN": -1.22, "r²SCAN+rVV10": -1.58, "PBEsol": -1.42, "HSE06": -1.06, "DD-PBE0": -1.09}, "r²SCAN_lowest_sites": {"cell 1": {"from_its_crystal_eV": 1.07, "charge_correction_in_that_eV": 0.35, "film's_bonds_changed": "none", "neighbours_Å": "none (the nearest is O at 2.72)", "cell's_moment_μB": 0, "atoms_within_3.6_Å_of_the_guest_xyz": "O 1.36 1.39 -1.90; O -0.61 2.60 -0.67; O -1.08 -1.50 -2.15; O -0.13 -3.00 1.11; O 2.90 -0.56 -1.34; O -2.78 0.43 -1.70; O -1.45 -1.35 2.65; O 1.09 -1.40 2.83; O 1.82 -2.77 -0.59; Si 0.47 2.78 -1.92; Si -0.19 -2.35 2.60; Si -2.69 -1.16 -1.99"}, "cell 2": {"from_its_crystal_eV": 1.28, "charge_correction_in_that_eV": 0.38, "film's_bonds_changed": "none", "neighbours_Å": "none (the nearest is O at 2.70)", "cell's_moment_μB": 0, "lowest_empty_level": {"over_the_film's_valence_edge_eV": 1.97, "share_on_the_guest": 0.55}, "atoms_within_3.6_Å_of_the_guest_xyz": "O 1.12 -2.45 -0.03; O 2.03 1.88 -1.02; O -0.38 2.34 -1.86; O -3.17 0.44 -0.18; O -2.23 0.94 2.28; O 2.27 -1.52 2.03; O -0.32 -2.60 -2.18"}}}, "+3": {"mean_from_its_crystal_eV": {"r²SCAN": 6.08, "r²SCAN+rVV10": 5.93, "PBEsol": 6.06}, "mean_from_the_free_atom_eV": {"r²SCAN": 3.69, "r²SCAN+rVV10": 3.29, "PBEsol": 3.34, "HSE06": 3.68, "DD-PBE0": 3.57}, "r²SCAN_lowest_sites": {"cell 1": {"from_its_crystal_eV": 6.1, "charge_correction_in_that_eV": 2.86, "film's_bonds_changed": {"broken": {"Si–Si": 2, "Si–O": 1}, "made": {"Si–Si": 1, "Si–O": 2}}, "neighbours_Å": "O 2.54", "cell's_moment_μB": 0, "atoms_within_3.6_Å_of_the_guest_xyz": "O 1.48 1.80 -1.03; O 0.12 -1.55 -2.54; O -1.03 -2.87 -0.64; O -3.05 -0.68 -0.60; O 2.56 1.82 1.30; O -3.11 0.85 1.47; Si -1.22 -2.46 -2.24; Si 2.27 2.78 0.04; O 1.85 -2.87 -1.13"}, "cell 2": {"from_its_crystal_eV": 6.07, "charge_correction_in_that_eV": 2.51, "film's_bonds_changed": {"broken": {"Si–Si": 1}, "made": {"Si–O": 1}}, "neighbours_Å": "O 2.58", "cell's_moment_μB": 0, "atoms_within_3.6_Å_of_the_guest_xyz": "O 1.14 -2.28 0.41; O -0.29 -2.39 -1.73; O -0.30 2.58 -1.49; O 2.13 2.14 -0.63; O -3.11 0.55 0.33; Si 0.56 -3.35 -0.72"}}}}, "charges_with_no_value": {"+2": "In r²SCAN a hole lies in the film, or in a new bond between its anions, in most or all of the cells."}, "doubts": ["Some of these results are doubtful; see the notes after them."], "notes_on_the_results": {"doubts": ["At charge +3 in cell 2, in r²SCAN, r²SCAN+rVV10 and PBEsol, a hole lies in the film, or in a new bond between its anions."]}, "run_times": ["the guest's starting places, by geometry alone, 2 runs: 10 s each on 4 vCPUs (AMD EPYC).", "relaxations with a learned potential, and not DFT, 16 runs (111 atoms): 4 to 20 s each on one shared H100.", "relaxations at each charge, in r²SCAN at the searches' cutoff, in our DFT code, 2 runs (111 atoms): 1,577 to 2,019 s each on 8 vCPUs (AMD EPYC 9755).", "single points in r²SCAN, then r²SCAN+rVV10, then PBEsol, with the search for lower states, in our DFT code, 8 runs (110 to 111 atoms): 56 to 461 s each on 8 vCPUs (AMD EPYC, Intel Xeon).", "single points in HSE06, then DD-PBE0, with the search for lower states, in our DFT code, 2 runs (110 atoms): 13 to 14 s each on one H200.", "single points in HSE06, then DD-PBE0, with the search for lower states, in our DFT code, 3 runs (111 atoms): 143 to 925 s each on 16 vCPUs (AMD EPYC, Intel Xeon).", "relaxations of the film with the guest taken out, in r²SCAN at the searches' cutoff, in our DFT code, 2 runs (110 atoms): 205 to 645 s each on 4 vCPUs (Intel Xeon).", "single points in r²SCAN, with the search for lower states, in our DFT code (110 atoms): 49 s on 8 vCPUs (AMD EPYC).", "single points in HSE06, then DD-PBE0, with the search for lower states, in our DFT code, 3 runs (111 atoms): 14 to 23 s each on one H100.", "the free atom in r²SCAN, in our DFT code (1 atoms): 252 s on 8 vCPUs (AMD EPYC).", "the free atom in r²SCAN+rVV10, in our DFT code (1 atoms): 210 s on 8 vCPUs (AMD EPYC).", "the free atom in PBEsol, in our DFT code (1 atoms): 164 s on 8 vCPUs (AMD EPYC).", "the free atom in HSE06, in our DFT code (1 atoms): 143 s on 8 vCPUs (AMD EPYC).", "the free atom in DD-PBE0, in our DFT code (1 atoms): 332 s on 8 vCPUs (Intel Xeon).", "the guest's own crystal, relaxed in r²SCAN, in our DFT code (1 atoms): 46 s on 8 vCPUs (AMD EPYC).", "the guest's own crystal, relaxed in r²SCAN+rVV10, in our DFT code (1 atoms): 32 s on 8 vCPUs (AMD EPYC).", "the guest's own crystal, relaxed in PBEsol, in our DFT code (1 atoms): 26 s on 8 vCPUs (AMD EPYC)."]}